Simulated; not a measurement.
{"formula": "CeCuOS", "space_group": "P4/nmm", "property": "a calculation that gave no result", "of": {"calculation": "harmonic phonons", "settings": {"functional": "r2SCAN", "listed": true}}, "method": {"name": "harmonic phonons, for the crystal as relaxed in r²SCAN", "program": "dft"}, "notes": ["The remaining notes are on the crystal's structure and ground state.", "r²SCAN leaves the 4f electron of trivalent Ce at the Fermi level, which can make an insulator a metal. A partly filled 4f shell has several states in r²SCAN, and a calculation can end in one that is up to 0.1 eV per atom above the lowest. r²SCAN binds monovalent Cu in oxides too weakly against divalent Cu and the metal, by about 0.1 eV for each Cu atom in our test against measurement. So it makes Cu₂O unstable against CuO and Cu, though the real one is stable.", "Beside the open 4f shell of trivalent Ce, Eu or Yb, the gap in r²SCAN usually opens at the 4f levels, and was 4 to 8 times too narrow in our tests on five oxides.", "r²SCAN can choose the wrong magnetic order, or give one to a crystal that really has none."], "caution": "The crystal's structure or ground state is in some doubt; see the notes after the results.", "structure": {"origin_choice": 2, "cell": {"a": 3.939, "c": 8.476}, "sites": [["Ce", "2c", 0.25, 0.25, 0.3522], ["Cu", "2a", 0.75, 0.25, 0], ["O", "2b", 0.75, 0.25, 0.5], ["S", "2c", 0.25, 0.25, 0.8381]], "relaxed_in": "r²SCAN", "starting_structure": "a calculated one from the Materials Project"}, "ground_state": {"method": "r²SCAN", "program": "dft", "energy_above_hull_meV_per_atom": 47, "magnetic_order": "ferromagnetic", "kind_of_order_is_decided_in_this_method": false}, "notes_on_the_results": {"notes": ["It was stopped before it finished.", "The remaining notes are on the crystal's structure and ground state.", "The magnetic order is undecided, since an order that lay near or below parallel spins in rougher runs has no final run on this structure.", "A distortion to a lower symmetry shifts atoms by up to 0.02 Å, which is averaged out in the structure that is given."]}, "run_times": {"this_calculation": ["r²SCAN single point, 17 runs (8 atoms, 768 k-points, spin-polarised): 7.0 to 28 min each on 16 vCPUs (AMD EPYC), summing to 5.3 h.", "r²SCAN single point, 28 runs (16 atoms, 384 k-points, spin-polarised): 17 to 37 min each on 32 vCPUs (AMD EPYC), summing to 11 h.", "r²SCAN single point, with its SCF unconverged, 78 runs (spin-polarised): from 9.3 min (8 atoms, 768 k-points) to 50 min (16 atoms, 384 k-points) on 16 vCPUs, summing to 37 h.", "Together these used 1026 vCPU-hours."]}}